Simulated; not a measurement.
{"conductor": "W (bcc)", "grain_boundary": "asymmetric 52.2° boundary (3 -4 0)/(2 -11 10) (Σ75)", "guest": "C", "series": ["One C atom in each repeat of the asymmetric 52.2° boundary (3 -4 0)/(2 -11 10) (Σ75) of W (bcc)"], "method_of_the_energies": "Plane-wave PAW DFT in our DFT code, at 0 K, without vibrations or spin–orbit coupling. The periodic cell has 294 atoms, and two boundaries about 16 Å apart, which an inversion makes alike. r²SCAN relaxed its atoms (to 0.015 eV/Å, on a coarser mesh, and without the program's test for saddles) and its third vector. The energies are single points on a mesh of 14 k-points in the whole zone, in a single layer along the normal, with a Gaussian smearing of 0.15 eV extrapolated to none, and with the search for lower electronic states on. Those in PBEsol and RPBE are on r²SCAN's structures, scaled evenly to each method's own bulk volume. The plane waves fade out smoothly around 540 eV in r²SCAN, 510 eV in PBEsol and 510 eV in RPBE. The segregation energy is the cost of moving the guest to the boundary from the perfect crystal, so a negative one favours the boundary. In the perfect crystal the guest has the lowest of 2 forms that r²SCAN relaxed, in holes that a learned potential proposed or in an atom's place. That cell is fixed, and has 144 sites and 64 k-points. Any of the host's atoms that are gained or lost count at the bulk's energy. The clean boundary has the same cutoffs and k-points.", "method_of_the_resistance": "Landauer transmission at zero bias between two semi-infinite perfect crystals, from plane-wave PAW DFT in our DFT code, in r²SCAN, PBEsol and LAK (the meta-GGA of Lebeda, Aschebrock and Kümmel), all on one structure. The junction's potential comes from a slab of 430 atoms, with about 15 Å or more of each crystal, k-points that span 38 Å or more, a Gaussian smearing of 0.1 eV and no search for lower electronic states. Each crystal's potential comes from a bulk run of its own. The plane waves fade out smoothly around 540 eV in r²SCAN, 510 eV in PBEsol and 570 eV in LAK. The conductance per area, G, is averaged over the electrons' energies at 300 K, with the atoms at rest, and is summed over 32 inequivalent k-points in r²SCAN, on a fixed mesh of 10×6. With G₁ and G₂ the perfect crystals' ballistic conductances, the specific resistance is 1/G − (1/G₁ + 1/G₂)/2, a formula that takes the arriving electrons' directions to be randomised. 1 fΩ m² is 10⁻¹⁵ Ω m². The junction is one boundary of the periodic cell, cut midway to the next on each side, and not relaxed again. The program's second, refined self-consistent run was left out.", "structure_found_by": "The clean boundary is the lowest that r²SCAN relaxed after a search on learned potentials. The learned potential PET-MAD relaxed one C atom in each of 248 of the boundary's holes, which gave 135 unlike sites that lie within 4 Å of its plane and beside a disturbed atom. This series takes that potential's three lowest, and others spread evenly over its ranks. This one was number 17 from the lowest, and r²SCAN relaxed it, with no annealing. The guests repeat with the cell.", "tests": "For three lone O and C atoms at such boundaries in Ru and Cu, finer meshes at the boundary changed the segregation energy by at most 0.025 eV (2.5%). A finer sum over k-points, with 15 Å of each crystal in place of 11, changed the added resistance by at most 3% of itself. Thicker grains weren't tested with a guest. Without one, grains about 1.7 times as thick changed the resistance by 7% in MoSi2, by 4% in Cu and by under 2% in seven other conductors. On 15 ordered grain boundaries in 11 conductors, 25 Å of each crystal in the slab changed the resistance by at most 0.5%. As a second code, SIESTA with TBtrans repeated 21 of our smaller general boundaries and faults in PBEsol, on the same structures and by the same formula. Of those, 9 had guests, and all were drawn at random. Our DFT code's whole resistance differed from SIESTA's by a median 0.9%, and by at most 19%.", "lab_check": "We found no usable measurement of what a known amount of an impurity adds to a boundary's resistance. On elemental metals' clean boundaries this method missed its lab check, as in earlier studies, since real polycrystals resisted up to several times as much. These energies haven't been compared with measurements.", "geometry": {"chosen": "At random, from the boundaries with unlike planes on the two sides that fit a small periodic cell, are turned by over 15° and lie over 10° from a symmetric one, leaving out those near Σ3 to Σ11. It stands for a general boundary, but isn't a draw from a real film's.", "lower grain": {"plane": "(3 -4 0)", "along_x": "[0 0 -1]"}, "upper grain": {"plane": "(2 -11 10)", "along_x": "[-1 -2 -2]"}, "disorientation_deg": 52.2, "that_smallest_equivalent_rotation's_axis_from_the_boundary's_normal_deg": 90, "sigma": 75, "largest_strain_of_either_grain_in_the_plane_percent": 0.0, "r²SCAN_lattice_constants_A": [3.169, 3.169, 3.169]}, "guests_per_nm2": 0.66, "segregation_energy_eV": {"r²SCAN": -2.28, "PBEsol": -2.26, "RPBE": -2.12}, "resistance": {"r²SCAN": {"specific_resistance_fOhm_m2": 1.62, "conductance_per_fOhm_m2": 0.3513, "perfect_crystal's_ballistic_conductance_per_fOhm_m2": {"lower grain": 0.812, "upper grain": 0.82}, "percent_of_channels_reflected": {"lower grain": 56.7, "upper grain": 57.1}, "percent_that_must_reflect_for_want_of_a_channel_at_the_same_wavevector_of_this_cell": {"lower grain": 9.0, "upper grain": 9.0}, "change_in_the_resistance_on_every_other_k_point_percent": -0.2}, "PBEsol": {"specific_resistance_fOhm_m2": 1.48, "conductance_per_fOhm_m2": 0.3843, "perfect_crystal's_ballistic_conductance_per_fOhm_m2": {"lower grain": 0.887, "upper grain": 0.899}, "percent_of_channels_reflected": {"lower grain": 56.7, "upper grain": 57.3}, "percent_that_must_reflect_for_want_of_a_channel_at_the_same_wavevector_of_this_cell": {"lower grain": 8.0, "upper grain": 9.0}, "change_in_the_resistance_on_every_other_k_point_percent": 0.8}, "LAK": {"specific_resistance_fOhm_m2": 1.97, "conductance_per_fOhm_m2": 0.296, "perfect_crystal's_ballistic_conductance_per_fOhm_m2": {"lower grain": 0.711, "upper grain": 0.707}, "percent_of_channels_reflected": {"lower grain": 58.3, "upper grain": 58.1}, "percent_that_must_reflect_for_want_of_a_channel_at_the_same_wavevector_of_this_cell": {"lower grain": 9.0, "upper grain": 9.0}, "change_in_the_resistance_on_every_other_k_point_percent": -2.2}, "PBEsol+SOC": {"no_result": "It ran out of memory."}}, "its_range_across_methods_as_percent_of_their_mean": 28.7, "resistivity_that_one_such_boundary_across_a_line_every_10_nm_would_add_uOhm_cm": {"r²SCAN": 16.2, "PBEsol": 14.8, "LAK": 19.7}, "the_clean_boundary": {"r²SCAN_energy_J_m2": 2.64, "specific_resistance_fOhm_m2": {"r²SCAN": 1.63, "PBEsol": 1.48, "LAK": 2.01}}, "added_resistance": {"fOhm_m2": {"r²SCAN": -0.005, "PBEsol": 0.006, "LAK": -0.038}, "as_percent_of_the_clean": {"r²SCAN": -0.3, "PBEsol": 0.4, "LAK": -1.9}, "agreement": "It's within our margin of 1.5% in some of the methods.", "fOhm_m2_on_every_other_k_point": {"r²SCAN": 0.013, "PBEsol": 0.008, "LAK": 0.015}}, "the_boundary": {"about": "In r²SCAN, against the perfect crystal with as many atoms. An atom is disturbed if its dozen or so nearest neighbours lie, as a root mean square, over 0.27 Å from their places on either side. Those counts, the distances and the holes are of the host's atoms alone. A guest's neighbours reach to 1.25 times its shortest bond to another element, allowing for the atoms' sizes.", "guests": [{"height_over_the_boundary's_plane_A": -1.5, "neighbours_A": [["W", 2.02], ["W", 2.06], ["W", 2.11], ["W", 2.14], ["W", 2.27], ["W", 2.3]], "Voronoi_volume_A3": 10.1, "Bader_charge_e": -1.71}], "the_guest_in_the_bulk": {"sort": "an added atom", "neighbours_A": [["W", 1.93], ["W", 1.93], ["W", 2.2], ["W", 2.2], ["W", 2.2], ["W", 2.2]], "Voronoi_volume_A3": 9.3, "Bader_charge_e": -1.73}, "farthest_that_a_host_atom_moved_A": 0.52, "with_the_guests": {"repeat's_area_A2": 150.6, "excess_volume_A3_per_A2": 0.3, "disturbed_atoms_per_nm2": 33.2, "thickness_of_their_layer_A": 6.1, "change_in_pairs_within_3.83_A_per_nm2": {"W–W": -9.3}, "shortest_distances_A": {"W–W": {"here": 2.45, "in_the_bulk": 2.74}}, "roomiest_hole's_distance_to_its_atoms_A": {"here": 2.27, "in_the_bulk": 1.77}}, "clean": {"repeat's_area_A2": 150.6, "excess_volume_A3_per_A2": 0.27, "disturbed_atoms_per_nm2": 31.2, "thickness_of_their_layer_A": 5.3, "change_in_pairs_within_3.83_A_per_nm2": {"W–W": -8.0}, "shortest_distances_A": {"W–W": {"here": 2.43, "in_the_bulk": 2.74}}, "roomiest_hole's_distance_to_its_atoms_A": {"here": 2.26, "in_the_bulk": 1.77}}}, "structure": {"repeat_in_the_plane_A": [[9.507, 0.0, 0.0], [-3.169, 15.8449, 0.0]], "lower_crystal": {"fills_the_heights_below_A": 0.0, "vectors_A": [[-3.169, 0.0, 0.0], [0.0, -15.8449, 0.0], [1.5845, -2.2183, 0.3169]], "atoms_A": [["W", 5.546, 9.032, -0.158]]}, "atoms_between_A": [["W", 0.81, 6.82, 0.152], ["W", 7.142, 6.822, 0.153], ["W", 3.972, 6.821, 0.156], ["W", 2.408, 4.6, 0.45], ["W", 5.568, 4.601, 0.451], ["W", -0.765, 4.595, 0.451], ["W", 3.985, 2.367, 0.756], ["W", 0.812, 2.366, 0.758], ["W", 7.146, 2.363, 0.758], ["W", 8.705, 0.151, 1.112], ["W", 2.376, 0.16, 1.113], ["W", 5.541, 0.156, 1.125], ["W", -2.41, 13.803, 1.444], ["W", 0.76, 13.806, 1.446], ["W", 3.924, 13.794, 1.453], ["W", -0.834, 11.578, 1.749], ["W", 2.34, 11.572, 1.759], ["W", 5.503, 11.577, 1.762], ["W", 0.789, 9.331, 2.065], ["W", 7.107, 9.335, 2.067], ["W", 3.956, 9.341, 2.081], ["W", 2.411, 7.128, 2.398], ["W", -0.76, 7.121, 2.403], ["W", 5.576, 7.139, 2.406], ["W", 0.859, 4.922, 2.64], ["W", 7.163, 4.923, 2.644], ["W", 4.01, 4.936, 2.664], ["W", 2.418, 2.682, 2.939], ["W", 8.732, 2.649, 2.943], ["W", 5.579, 2.686, 2.951], ["W", 0.754, 0.463, 3.347], ["W", 7.086, 0.456, 3.367], ["W", 3.935, 0.466, 3.378], ["W", -0.859, 14.14, 3.678], ["W", 5.471, 14.145, 3.682], ["W", 2.303, 14.148, 3.7], ["W", 0.716, 11.931, 3.925], ["W", 7.044, 11.928, 3.94], ["W", 3.885, 11.901, 3.958], ["W", -0.842, 9.679, 4.191], ["W", 2.406, 9.629, 4.275], ["W", 5.526, 9.651, 4.305], ["W", 4.025, 7.433, 4.685], ["W", 7.253, 7.419, 4.725], ["W", 0.822, 7.405, 4.742], ["W", -0.695, 5.054, 4.766], ["W", 5.665, 5.265, 4.891], ["W", 2.493, 5.235, 4.903], ["W", 0.915, 2.979, 5.043], ["W", 4.074, 3.021, 5.058], ["W", 7.191, 2.972, 5.088], ["W", 2.249, 0.787, 5.617], ["W", 8.549, 0.752, 5.69], ["W", 5.399, 0.776, 5.806], ["W", -2.553, 14.503, 5.987], ["W", 3.741, 14.442, 5.993], ["W", 0.597, 14.477, 6.031], ["W", 2.194, 12.203, 6.092], ["W", 5.363, 12.278, 6.1], ["C", -0.606, 6.607, 6.117], ["W", -0.983, 12.276, 6.119], ["W", 0.675, 9.986, 6.199], ["W", 7.088, 9.96, 6.382], ["W", 3.98, 9.949, 6.535], ["W", 5.737, 7.747, 7.072], ["W", -0.51, 3.047, 7.127], ["W", 4.226, 5.446, 7.136], ["W", 0.99, 5.371, 7.157], ["W", 2.718, 3.056, 7.157], ["W", 7.405, 5.553, 7.166], ["W", 2.611, 7.605, 7.19], ["W", 5.857, 3.313, 7.242], ["W", -0.528, 8.001, 7.578], ["W", 1.904, 10.087, 8.31], ["W", -0.799, 10.746, 8.358], ["W", 3.464, 12.305, 8.372], ["W", 6.065, 11.434, 8.401], ["W", 5.011, 14.494, 8.411], ["W", 0.768, 12.962, 8.421], ["W", -1.883, 13.661, 8.441], ["W", 2.289, 15.195, 8.508], ["W", 2.8, 0.129, 8.523], ["W", 0.148, 0.87, 8.677], ["W", 6.973, 1.532, 8.925], ["W", 4.254, 2.26, 9.171], ["W", 1.474, 3.151, 9.344], ["W", 8.365, 3.933, 9.397], ["W", 3.073, 5.325, 9.501], ["W", 5.734, 4.597, 9.508], ["W", 0.476, 6.131, 9.643], ["W", 7.334, 6.82, 9.663], ["W", 4.735, 7.508, 9.673], ["W", 2.165, 8.216, 10.049], ["W", 6.45, 9.646, 10.185], ["W", -0.426, 8.985, 10.206], ["W", 3.869, 10.454, 10.34], ["W", 1.218, 11.27, 10.536], ["W", -1.428, 11.983, 10.603], ["W", 5.442, 12.723, 10.629], ["W", 2.801, 13.486, 10.701], ["W", 0.136, 14.211, 10.761], ["W", -2.506, 14.949, 10.822], ["W", 4.357, 15.676, 10.926], ["W", 4.851, 0.53, 11.065], ["W", 2.182, 1.277, 11.191], ["W", 9.03, 2.022, 11.306], ["W", 6.379, 2.753, 11.427], ["W", 3.708, 3.499, 11.558], ["W", 1.058, 4.265, 11.683], ["W", 7.925, 5.003, 11.771], ["W", 5.282, 5.74, 11.842], ["W", 2.668, 6.455, 11.977], ["W", 0.031, 7.193, 12.121], ["W", 6.91, 7.929, 12.176], ["W", 4.295, 8.671, 12.287], ["W", 1.677, 9.423, 12.454], ["W", -0.969, 10.171, 12.55], ["W", 5.922, 10.903, 12.622], ["W", 3.304, 11.662, 12.728], ["W", 0.649, 12.421, 12.847], ["W", -1.999, 13.161, 12.924], ["W", 4.871, 13.891, 13.01], ["W", 2.222, 14.624, 13.113], ["W", -0.432, 15.361, 13.208], ["W", 0.087, 0.247, 13.307], ["W", 6.942, 0.976, 13.421], ["W", 4.294, 1.715, 13.537], ["W", 1.634, 2.45, 13.652], ["W", 8.492, 3.186, 13.757], ["W", 5.847, 3.928, 13.864], ["W", 3.21, 4.666, 13.977], ["W", 0.568, 5.405, 14.093], ["W", 7.427, 6.145, 14.191], ["W", 4.8, 6.887, 14.288], ["W", 2.174, 7.627, 14.414], ["W", -0.463, 8.367, 14.52], ["W", 6.406, 9.113, 14.612], ["W", 3.789, 9.86, 14.722], ["W", 1.155, 10.608, 14.836], ["W", -1.488, 11.351, 14.935], ["W", 5.382, 12.093, 15.036], ["W", 2.747, 12.833, 15.143], ["W", 0.103, 13.576, 15.248], ["W", -2.543, 14.312, 15.346], ["W", 4.318, 15.045, 15.451], ["W", 1.672, 15.78, 15.558], ["W", 2.193, 0.67, 15.666]], "upper_crystal": {"fills_the_heights_above_A": 15.719, "vectors_A": [[-9.507, 0.0, 0.0], [3.169, -15.8449, 0.0], [-2.6408, 0.7394, 0.1056]], "atoms_A": [["W", 9.053, 1.406, 15.772]]}}, "run_times": ["relaxations of the guest in the boundary's holes, on the learned potential PET-MAD (294 atoms): 970 s on 32 vCPUs (AMD EPYC).", "r²SCAN relaxation of the boundary with its guest, in our DFT code (294 atoms): 3,133 s on 32 vCPUs (Intel Xeon).", "r²SCAN single points of the grains' perfect crystals, in our DFT code (1 atoms): 8 s on 16 vCPUs (AMD EPYC).", "r²SCAN relaxation of the clean boundary, in our DFT code (292 atoms): 333 s on 32 vCPUs (Intel Xeon).", "relaxations of the guest in the perfect crystal's holes, on the learned potential PET-MAD (145 atoms): 57 s on 32 vCPUs (AMD EPYC).", "r²SCAN relaxation of the guest in the perfect crystal, in our DFT code, 2 runs (144 to 145 atoms): 381 to 758 s each on 16 vCPUs (AMD EPYC, Intel Xeon).", "r²SCAN single point of the perfect supercell, in our DFT code (144 atoms): 247 s on 16 vCPUs (Intel Xeon).", "r²SCAN single point of the guest in the perfect crystal, in our DFT code (145 atoms): 94 s on one H100.", "r²SCAN single point of the perfect supercell, in our DFT code (144 atoms): 69 s on one H100.", "PBEsol relaxation of the bulk, in our DFT code (1 atoms): 9 s on one H200.", "PBEsol single point of the guest in the perfect crystal, in our DFT code (145 atoms): 56 s on one H100.", "PBEsol single point of the perfect supercell, in our DFT code (144 atoms): 40 s on one H100.", "RPBE relaxation of the bulk, in our DFT code (1 atoms): 7 s on one H200.", "RPBE single point of the guest in the perfect crystal, in our DFT code (145 atoms): 57 s on one H100.", "RPBE single point of the perfect supercell, in our DFT code (144 atoms): 38 s on one H100.", "r²SCAN single point of the bicrystal with its guests, in our DFT code (294 atoms): 169 s on one H100.", "r²SCAN single points of the grains' perfect crystals, in our DFT code (1 atoms): 14 s on one H100.", "PBEsol single point of the bicrystal with its guests, in our DFT code (294 atoms): 95 s on one H100.", "PBEsol single points of the grains' perfect crystals, in our DFT code (1 atoms): 24 s on one H100.", "RPBE single point of the bicrystal with its guests, in our DFT code (294 atoms): 104 s on one H100.", "RPBE single points of the grains' perfect crystals, in our DFT code (1 atoms): 13 s on one H100.", "r²SCAN single point of the bicrystal, in our DFT code (292 atoms): 171 s on one H100.", "PBEsol single point of the bicrystal, in our DFT code (292 atoms): 103 s on one H100.", "RPBE single point of the bicrystal, in our DFT code (292 atoms): 94 s on one H100.", "r²SCAN transmission in our DFT code, 2 runs (429 to 430 atoms): 804 to 815 s each on one H100.", "PBEsol transmission in our DFT code, 2 runs (429 to 430 atoms): 771 to 791 s each on one H100.", "LAK transmission in our DFT code, 2 runs (429 to 430 atoms): 926 to 943 s each on one H100.", "transmission in our DFT code, with no result as it ran out of memory, 4 runs: 33 to 38 s each on one H100.", "PBEsol+SOC transmission in our DFT code, in which at least one calculation stopped for want of memory, 4 runs: 702 to 2,347 s each on 32 vCPUs (AMD EPYC, Intel Xeon).", "r²SCAN relaxation of the boundary with its guests taken out again, in our DFT code (292 atoms): 334 s on 32 vCPUs (AMD EPYC)."]}